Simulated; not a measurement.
{"formula": "Y4ScTe5", "space_group": "I4/m", "property": "electric field gradients and quadrupole couplings", "method": {"name": "r²SCAN+rVV10", "program": "dft", "known_error": "In our tests on 74 crystals, 83 quadrupole couplings of various elements lay typically 10% from the measured ones, and within 25% four times in five, though small ones can be far off."}, "notes": ["The gradients are for atoms at rest. Vzz is the tensor's principal value of largest size. A coupling is the size of eQVzz/h, for the isotope's tabulated quadrupole moment Q (Stone, IAEA, INDC(NDS)-0833, 2021). A site's number counts its element's sites in the structure's order.", "Spin–orbit coupling is left out, which can move the gradients at and beside Te. In our tests it moved some heavy elements' by next to nothing, and Bi's in Bi₂Se₃ by over half."], "caution": "Some of these results are doubtful; see the notes after them.", "values": {"sites": {"Y": {"Vzz_1e21_V_per_m2": -0.76, "asymmetry": 0.41}, "Sc": {"Vzz_1e21_V_per_m2": 1.17, "asymmetry": 0.0, "Vzz_axis": "along c (towards a neighbouring Te)", "isotope": "45Sc", "quadrupole_coupling_size_MHz": 6.25, "highest_NQR_line_MHz": 1.34}, "Te1": {"Vzz_1e21_V_per_m2": 2.99, "asymmetry": 0.0}, "Te2": {"Vzz_1e21_V_per_m2": 1.35, "asymmetry": 0.64}}}, "structure": {"cell": {"a": 9.627, "c": 6.081}, "sites": [["Y", "8h", 0.1904, 0.4078, 0], ["Sc", "2a", 0, 0, 0], ["Te", "2b", 0, 0, 0.5], ["Te", "8h", 0.103, 0.7126, 0]], "relaxed_in": "r²SCAN+rVV10", "starting_structure": "a calculated one from the Alexandria database"}, "ground_state": {"method": "r²SCAN+rVV10", "program": "dft", "energy_above_hull_meV_per_atom": 48, "magnetic_order": "none"}, "notes_on_the_results": {"notes": ["At Y, Te1 and Te2, a coarser mesh of k-points may change the gradient by up to a quarter, or by 0.04 × 10²¹ V/m² where it is small."]}, "run_times": {"this_property": ["r²SCAN+rVV10 single point with electric field gradients, 2 runs (10 atoms): 15 s (768 k-points) and 36 s (1,440 k-points) on 16 vCPUs."]}}